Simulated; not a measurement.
{"material": "amorphous Ga₀.₅Ge₀.₅O₁.₅N₀.₁₇ on 4H-SiC", "family": "amorphous insulators on GaN and silicon carbide", "design": {"channel": "4H-SiC", "host": "Ge", "guest": "Ga", "share": 0.5, "nitrogen": 0.1}, "what": "one periodic stack of amorphous Ga₀.₅Ge₀.₅O₁.₅N₀.₁₇ and 4H-SiC(0001), with two interfaces", "formula": "Ga21C120Ge21H24N9O72Si120", "method": "Quenched from the melt with the learned potential PET-MAD, and partly relaxed in r²SCAN with the channel's inner planes held. The barriers use this stack's line-up, HSE06 edges for the channel, and dielectric-dependent PBE0 edges for the vibrating glass. The channel is two mirrored halves, whose backs are capped with hydrogen and face each other across a gap.", "check_against_measurements": {"summary": "Barriers for holes were compared with 18 photoemission values from three groups, mostly of simple oxides on GaN. A change of insulator within one group's values was 0.63 eV off, against 1.03 eV for predicting no change, but among the metal oxides alone it was hardly better than predicting no change. Barriers for electrons failed the same check (1.6 eV off, no better than no change), and oxynitrides, the interface's own dipole and the other properties are unchecked.", "properties": {"barrier for holes": {"bar": "missed, with an error in a change of 0.63 eV, where 0.5 was allowed and predicting no change gives 1.03", "least_change_taken_as_resolved": "0.65 eV"}}, "failed": {"barrier for electrons": "an error in a change of 1.63 eV, against a bar of 0.50 and 1.60 for predicting no change"}}, "caveats": ["By our own rule, a cell is partly crystallised if its cations' strongest Bragg peak is over half a perfect crystal's. Glassy ones have 0.15 to 0.4 of it, and some lie between.", "The hybrid's gaps of these glasses can miss those of real films by about 2 eV either way. Silica's is 9.9 eV against a measured 8.9 (Afanas'ev and Stesmans, 2000), and MgO's barriers on GaN are 2.3 eV for holes and 0.1 for electrons, against a measured 1.2 and 2.8 (Supardan and colleagues, 2019)."], "caution": "Some of these results are doubtful; see the notes after them.", "quench_ps": 14.1, "partly_crystallised": false, "strongest_bragg_peak_of_the_cations": 0.256, "barriers_ev": {"electrons": -0.601, "holes": 2.399}, "r2scan_gap_at_one_k_point_ev": 2.07, "largest_force_left_ev_angstrom": 0.082, "structure_from_learned_potential": {"lattice_angstrom": [[9.228, 5.328, 0.0], [-9.228, 5.328, 0.0], [0.0, 0.0, 45.496]], "sites_fractional": [["Si", 0.0017, 0.5021, 0.6017], ["Si", 0.1672, 0.8379, 0.6026], ["Si", 0.999, 0.0072, 0.6049], ["Si", 0.165, 0.3356, 0.6014], ["Si", 0.335, 0.6678, 0.6006], ["Si", 0.3329, 0.1771, 0.6037], ["Si", 0.5017, 0.5038, 0.6008], ["Si", 0.6621, 0.834, 0.6024], ["Si", 0.4922, 0.9972, 0.6034], ["Si", 0.6663, 0.3359, 0.602], ["Si", 0.834, 0.6673, 0.6022], ["Si", 0.8304, 0.1708, 0.6042], ["C", 0.168, 0.6703, 0.5884], ["C", 0.3311, 0.0064, 0.5895], ["C", 0.1651, 0.1691, 0.5887], ["C", 0.3338, 0.5008, 0.5877], ["C", 0.4981, 0.8352, 0.5878], ["C", 0.501, 0.3371, 0.5883], ["C", 0.6685, 0.6696, 0.5884], ["C", 0.8308, 0.0025, 0.59], ["C", 0.6621, 0.1661, 0.5898], ["C", 0.8345, 0.5017, 0.5882], ["C", 0.9993, 0.8375, 0.5901], ["C", 0.9987, 0.3351, 0.5881], ["Si", 0.1669, 0.6673, 0.5469], ["Si", 0.3329, 0.0015, 0.5476], ["Si", 0.166, 0.1665, 0.5474], ["Si", 0.3332, 0.4998, 0.5465], ["Si", 0.4999, 0.8341, 0.5468], ["Si", 0.4999, 0.3335, 0.547], ["Si", 0.6673, 0.6673, 0.5469], ["Si", 0.8331, 0.0008, 0.548], ["Si", 0.6658, 0.1661, 0.5477], ["Si", 0.8336, 0.5001, 0.5469], ["Si", 0.9999, 0.8346, 0.5477], ["Si", 0.9994, 0.3332, 0.547], ["C", 0.1667, 0.5, 0.5333], ["C", 0.3333, 0.8333, 0.5333], ["C", 0.1667, 1.0, 0.5333], ["C", 0.3333, 0.3333, 0.5333], ["C", 0.5, 0.6667, 0.5333], ["C", 0.5, 0.1667, 0.5333], ["C", 0.6667, 0.5, 0.5333], ["C", 0.8333, 0.8333, 0.5333], ["C", 0.6667, 1.0, 0.5333], ["C", 0.8333, 0.3333, 0.5333], ["C", 0.0, 0.6667, 0.5333], ["C", 0.0, 0.1667, 0.5333], ["Si", 0.1667, 0.5, 0.4917], ["Si", 0.3333, 0.8333, 0.4917], ["Si", 0.1667, 1.0, 0.4917], ["Si", 0.3333, 0.3333, 0.4917], ["Si", 0.5, 0.6667, 0.4917], ["Si", 0.5, 0.1667, 0.4917], ["Si", 0.6667, 0.5, 0.4917], ["Si", 0.8333, 0.8333, 0.4917], ["Si", 0.6667, 1.0, 0.4917], ["Si", 0.8333, 0.3333, 0.4917], ["Si", 0.0, 0.6667, 0.4917], ["Si", 0.0, 0.1667, 0.4917], ["C", 0.1667, 0.6667, 0.4778], ["C", 0.3333, 0.0, 0.4778], ["C", 0.1667, 0.1667, 0.4778], ["C", 0.3333, 0.5, 0.4778], ["C", 0.5, 0.8333, 0.4778], ["C", 0.5, 0.3333, 0.4778], ["C", 0.6667, 0.6667, 0.4778], ["C", 0.8333, 0.0, 0.4778], ["C", 0.6667, 0.1667, 0.4778], ["C", 0.8333, 0.5, 0.4778], ["C", 0.0, 0.8333, 0.4778], ["C", 0.0, 0.3333, 0.4778], ["Si", 0.1667, 0.6667, 0.4363], ["Si", 0.3333, 0.0, 0.4363], ["Si", 0.1667, 0.1667, 0.4363], ["Si", 0.3333, 0.5, 0.4363], ["Si", 0.5, 0.8333, 0.4363], ["Si", 0.5, 0.3333, 0.4363], ["Si", 0.6667, 0.6667, 0.4363], ["Si", 0.8333, 0.0, 0.4363], ["Si", 0.6667, 0.1667, 0.4363], ["Si", 0.8333, 0.5, 0.4363], ["Si", 0.0, 0.8333, 0.4363], ["Si", 0.0, 0.3333, 0.4363], ["C", 1.0, 0.5, 0.4226], ["C", 0.1667, 0.8333, 0.4226], ["C", 0.0, 0.0, 0.4226], ["C", 0.1667, 0.3333, 0.4226], ["C", 0.3333, 0.6667, 0.4226], ["C", 0.3333, 0.1667, 0.4226], ["C", 0.5, 0.5, 0.4226], ["C", 0.6667, 0.8333, 0.4226], ["C", 0.5, 1.0, 0.4226], ["C", 0.6667, 0.3333, 0.4226], ["C", 0.8333, 0.6667, 0.4226], ["C", 0.8333, 0.1667, 0.4226], ["Si", 1.0, 0.5, 0.381], ["Si", 0.1667, 0.8333, 0.381], ["Si", 0.0, 0.0, 0.381], ["Si", 0.1667, 0.3333, 0.381], ["Si", 0.3333, 0.6667, 0.381], ["Si", 0.3333, 0.1667, 0.381], ["Si", 0.5, 0.5, 0.381], ["Si", 0.6667, 0.8333, 0.381], ["Si", 0.5, 1.0, 0.381], ["Si", 0.6667, 0.3333, 0.381], ["Si", 0.8333, 0.6667, 0.381], ["Si", 0.8333, 0.1667, 0.381], ["C", 0.1667, 0.6667, 0.3671], ["C", 0.3333, 0.0, 0.3671], ["C", 0.1667, 0.1667, 0.3671], ["C", 0.3333, 0.5, 0.3671], ["C", 0.5, 0.8333, 0.3671], ["C", 0.5, 0.3333, 0.3671], ["C", 0.6667, 0.6667, 0.3671], ["C", 0.8333, 0.0, 0.3671], ["C", 0.6667, 0.1667, 0.3671], ["C", 0.8333, 0.5, 0.3671], ["C", 0.0, 0.8333, 0.3671], ["C", 0.0, 0.3333, 0.3671], ["H", 0.1667, 0.6667, 0.3436], ["H", 0.3333, 0.0, 0.3436], ["H", 0.1667, 0.1667, 0.3436], ["H", 0.3333, 0.5, 0.3436], ["H", 0.5, 0.8333, 0.3436], ["H", 0.5, 0.3333, 0.3436], ["H", 0.6667, 0.6667, 0.3436], ["H", 0.8333, 0.0, 0.3436], ["H", 0.6667, 0.1667, 0.3436], ["H", 0.8333, 0.5, 0.3436], ["H", 0.0, 0.8333, 0.3436], ["H", 0.0, 0.3333, 0.3436], ["Si", 0.0001, 0.4999, 0.0001], ["Si", 0.1682, 0.8349, 0.9991], ["Si", 0.9951, 0.9988, 0.9992], ["Si", 0.17, 0.3312, 0.9984], ["Si", 0.3293, 0.6659, 0.0012], ["Si", 0.3321, 0.166, 0.9996], ["Si", 0.5045, 0.5005, 0.9995], ["Si", 0.6609, 0.8346, 0.9996], ["Si", 0.5035, 0.0031, 0.0012], ["Si", 0.6685, 0.3368, 0.001], ["Si", 0.8347, 0.6698, 0.0009], ["Si", 0.838, 0.1706, 0.9993], ["C", 0.1643, 0.6674, 0.0142], ["C", 0.3358, 0.0019, 0.0135], ["C", 0.1657, 0.1644, 0.0135], ["C", 0.3359, 0.4997, 0.0128], ["C", 0.4973, 0.8342, 0.0144], ["C", 0.4995, 0.3326, 0.0138], ["C", 0.6663, 0.6699, 0.0135], ["C", 0.8296, 0.0006, 0.0134], ["C", 0.6706, 0.17, 0.0134], ["C", 0.8338, 0.5019, 0.0147], ["C", 0.0016, 0.8354, 0.0133], ["C", 0.0041, 0.3338, 0.0134], ["Si", 0.1658, 0.6668, 0.0553], ["Si", 0.3335, 0.0003, 0.0552], ["Si", 0.1664, 0.1662, 0.0549], ["Si", 0.3337, 0.4995, 0.0548], ["Si", 0.4996, 0.8335, 0.0556], ["Si", 0.4996, 0.3331, 0.0553], ["Si", 0.6664, 0.6674, 0.0552], ["Si", 0.8327, 0.0002, 0.055], ["Si", 0.6678, 0.1675, 0.0553], ["Si", 0.8336, 0.5005, 0.0556], ["Si", 0.0005, 0.8338, 0.055], ["Si", 0.001, 0.3331, 0.0549], ["C", 0.1667, 0.5, 0.0691], ["C", 0.3333, 0.8333, 0.0691], ["C", 0.1667, 1.0, 0.0691], ["C", 0.3333, 0.3333, 0.0691], ["C", 0.5, 0.6667, 0.0691], ["C", 0.5, 0.1667, 0.0691], ["C", 0.6667, 0.5, 0.0691], ["C", 0.8333, 0.8333, 0.0691], ["C", 0.6667, 1.0, 0.0691], ["C", 0.8333, 0.3333, 0.0691], ["C", 0.0, 0.6667, 0.0691], ["C", 0.0, 0.1667, 0.0691], ["Si", 0.1667, 0.5, 0.1107], ["Si", 0.3333, 0.8333, 0.1107], ["Si", 0.1667, 1.0, 0.1107], ["Si", 0.3333, 0.3333, 0.1107], ["Si", 0.5, 0.6667, 0.1107], ["Si", 0.5, 0.1667, 0.1107], ["Si", 0.6667, 0.5, 0.1107], ["Si", 0.8333, 0.8333, 0.1107], ["Si", 0.6667, 1.0, 0.1107], ["Si", 0.8333, 0.3333, 0.1107], ["Si", 0.0, 0.6667, 0.1107], ["Si", 0.0, 0.1667, 0.1107], ["C", 0.1667, 0.6667, 0.1245], ["C", 0.3333, 0.0, 0.1245], ["C", 0.1667, 0.1667, 0.1245], ["C", 0.3333, 0.5, 0.1245], ["C", 0.5, 0.8333, 0.1245], ["C", 0.5, 0.3333, 0.1245], ["C", 0.6667, 0.6667, 0.1245], ["C", 0.8333, 0.0, 0.1245], ["C", 0.6667, 0.1667, 0.1245], ["C", 0.8333, 0.5, 0.1245], ["C", 0.0, 0.8333, 0.1245], ["C", 0.0, 0.3333, 0.1245], ["Si", 0.1667, 0.6667, 0.166], ["Si", 0.3333, 0.0, 0.166], ["Si", 0.1667, 0.1667, 0.166], ["Si", 0.3333, 0.5, 0.166], ["Si", 0.5, 0.8333, 0.166], ["Si", 0.5, 0.3333, 0.166], ["Si", 0.6667, 0.6667, 0.166], ["Si", 0.8333, 0.0, 0.166], ["Si", 0.6667, 0.1667, 0.166], ["Si", 0.8333, 0.5, 0.166], ["Si", 0.0, 0.8333, 0.166], ["Si", 0.0, 0.3333, 0.166], ["C", 1.0, 0.5, 0.1797], ["C", 0.1667, 0.8333, 0.1797], ["C", 0.0, 0.0, 0.1797], ["C", 0.1667, 0.3333, 0.1797], ["C", 0.3333, 0.6667, 0.1797], ["C", 0.3333, 0.1667, 0.1797], ["C", 0.5, 0.5, 0.1797], ["C", 0.6667, 0.8333, 0.1797], ["C", 0.5, 1.0, 0.1797], ["C", 0.6667, 0.3333, 0.1797], ["C", 0.8333, 0.6667, 0.1797], ["C", 0.8333, 0.1667, 0.1797], ["Si", 1.0, 0.5, 0.2214], ["Si", 0.1667, 0.8333, 0.2214], ["Si", 0.0, 0.0, 0.2214], ["Si", 0.1667, 0.3333, 0.2214], ["Si", 0.3333, 0.6667, 0.2214], ["Si", 0.3333, 0.1667, 0.2214], ["Si", 0.5, 0.5, 0.2214], ["Si", 0.6667, 0.8333, 0.2214], ["Si", 0.5, 1.0, 0.2214], ["Si", 0.6667, 0.3333, 0.2214], ["Si", 0.8333, 0.6667, 0.2214], ["Si", 0.8333, 0.1667, 0.2214], ["C", 0.1667, 0.6667, 0.2352], ["C", 0.3333, 0.0, 0.2352], ["C", 0.1667, 0.1667, 0.2352], ["C", 0.3333, 0.5, 0.2352], ["C", 0.5, 0.8333, 0.2352], ["C", 0.5, 0.3333, 0.2352], ["C", 0.6667, 0.6667, 0.2352], ["C", 0.8333, 0.0, 0.2352], ["C", 0.6667, 0.1667, 0.2352], ["C", 0.8333, 0.5, 0.2352], ["C", 0.0, 0.8333, 0.2352], ["C", 0.0, 0.3333, 0.2352], ["H", 0.1667, 0.6667, 0.2588], ["H", 0.3333, 0.0, 0.2588], ["H", 0.1667, 0.1667, 0.2588], ["H", 0.3333, 0.5, 0.2588], ["H", 0.5, 0.8333, 0.2588], ["H", 0.5, 0.3333, 0.2588], ["H", 0.6667, 0.6667, 0.2588], ["H", 0.8333, 0.0, 0.2588], ["H", 0.6667, 0.1667, 0.2588], ["H", 0.8333, 0.5, 0.2588], ["H", 0.0, 0.8333, 0.2588], ["H", 0.0, 0.3333, 0.2588], ["Ge", 0.4283, 0.789, 0.723], ["N", 0.1899, 0.3547, 0.7562], ["O", 0.3276, 0.0697, 0.9082], ["O", 0.5301, 0.4857, 0.8247], ["Ge", 0.3833, 0.349, 0.6656], ["O", 0.9635, 0.5425, 0.8644], ["O", 0.5841, 0.2474, 0.8088], ["O", 0.8407, 0.1796, 0.9624], ["O", 0.9755, 0.9935, 0.9642], ["O", 0.9075, 0.309, 0.9071], ["Ge", 0.4738, 0.5258, 0.8979], ["Ga", 0.1705, 0.5073, 0.661], ["N", 0.4049, 0.3324, 0.9019], ["N", 0.0791, 0.0867, 0.8515], ["Ge", 0.6495, 0.4187, 0.8252], ["O", 0.814, 0.854, 0.7342], ["Ga", 0.2937, 0.1002, 0.7141], ["O", 0.1657, 0.3432, 0.6376], ["Ga", 0.7858, 0.5867, 0.7717], ["O", 0.6461, 0.3862, 0.8644], ["O", 0.1677, 0.833, 0.6389], ["O", 0.3633, 0.6125, 0.7364], ["O", 0.4866, 0.6497, 0.8721], ["Ga", 0.1092, 0.6863, 0.7511], ["O", 0.4247, 0.1537, 0.7441], ["Ga", 0.8476, 0.357, 0.9423], ["O", 0.6732, 0.35, 0.6381], ["O", 0.7338, 0.4513, 0.7431], ["N", 0.9943, 0.022, 0.7852], ["O", 0.6799, 0.3509, 0.9644], ["Ge", 0.8335, 0.8443, 0.6955], ["O", 0.2598, 0.2426, 0.6952], ["Ga", 0.3571, 0.9007, 0.8781], ["O", 0.5764, 0.9564, 0.7396], ["Ge", 0.9794, 0.914, 0.753], ["Ge", 0.8429, 0.4258, 0.7194], ["O", 0.1778, 0.3201, 0.9629], ["O", 0.9595, 0.7907, 0.6897], ["O", 0.0227, 0.519, 0.7305], ["Ga", 0.3145, 0.7497, 0.8119], ["O", 0.1702, 0.6241, 0.7836], ["O", 0.6398, 0.816, 0.6377], ["O", 0.6875, 0.8134, 0.8272], ["Ga", 0.7295, 0.128, 0.8857], ["O", 0.4033, 0.094, 0.8572], ["O", 0.3391, 0.6572, 0.637], ["Ge", 0.0444, 0.7391, 0.8538], ["O", 0.663, 0.6555, 0.775], ["O", 0.0647, 0.3421, 0.6877], ["O", 0.8123, 0.5285, 0.8081], ["Ga", 0.2098, 0.3701, 0.7146], ["O", 0.1823, 0.8468, 0.9636], ["Ga", 0.9826, 0.1685, 0.6609], ["O", 0.3237, 0.6721, 0.9661], ["O", 0.0514, 0.2886, 0.8096], ["Ge", 0.0392, 0.4557, 0.8857], ["O", 0.8267, 0.6682, 0.9651], ["Ge", 0.0214, 0.222, 0.846], ["Ge", 0.4887, 0.2288, 0.8889], ["Ga", 0.7698, 0.0824, 0.7223], ["O", 0.3447, 0.5243, 0.9219], ["O", 0.6568, 0.6009, 0.9114], ["O", 0.011, 0.5093, 0.6382], ["O", 0.0784, 0.8371, 0.82], ["Ge", 0.5857, 0.9252, 0.937], ["O", 0.2464, 0.758, 0.8482], ["Ga", 0.3356, 0.9858, 0.9434], ["O", 0.8441, 0.4935, 0.6823], ["O", 0.5097, 0.5116, 0.6377], ["N", 0.7412, 0.9939, 0.9126], ["O", 0.1335, 0.5974, 0.9105], ["Ga", 0.9158, 0.0736, 0.9361], ["O", 0.298, 0.8294, 0.7402], ["Ga", 0.4459, 0.0116, 0.7571], ["O", 0.003, 0.0268, 0.6405], ["Ge", 0.2778, 0.536, 0.7719], ["O", 0.8712, 0.7178, 0.8635], ["O", 0.9943, 0.4918, 0.9649], ["O", 0.2768, 0.1205, 0.8043], ["Ge", 0.0946, 0.0105, 0.8167], ["O", 0.3319, 0.1584, 0.9629], ["Ga", 0.2695, 0.263, 0.9358], ["O", 0.3534, 0.5072, 0.6795], ["Ga", 0.7885, 0.5548, 0.8847], ["O", 0.4676, 0.9748, 0.6386], ["O", 0.5529, 0.961, 0.8644], ["Ga", 0.7898, 0.3053, 0.6617], ["N", 0.469, 0.8177, 0.6851], ["O", 0.412, 0.9532, 0.798], ["O", 0.6385, 0.8363, 0.9635], ["Ga", 0.615, 0.832, 0.8611], ["N", 0.4037, 0.643, 0.8006], ["Ge", 0.2956, 0.6556, 0.9287], ["O", 0.9769, 0.7452, 0.7608], ["O", 0.8507, 0.0227, 0.6911], ["Ga", 0.6882, 0.5264, 0.6643], ["Ga", 0.1445, 0.0399, 0.8866], ["O", 0.1305, 0.3861, 0.8661], ["O", 0.0936, 0.1322, 0.9151], ["Ge", 0.3345, 0.8663, 0.6662], ["Ge", 0.6895, 0.5246, 0.9454], ["O", 0.8385, 0.6562, 0.6387], ["O", 0.7657, 0.2453, 0.7038], ["N", 0.4017, 0.8482, 0.9181], ["N", 0.8376, 0.1874, 0.6414], ["O", 0.879, 0.1776, 0.7537], ["Ge", 0.5077, 0.694, 0.6636], ["O", 0.1468, 0.8653, 0.8823], ["O", 0.111, 0.0213, 0.7289], ["O", 0.6635, 0.6909, 0.6834], ["O", 0.8407, 0.1654, 0.8531], ["O", 0.3388, 0.2074, 0.6392], ["Ge", 0.0278, 0.2066, 0.7749], ["Ge", 0.4173, 0.1026, 0.818], ["O", 0.5398, 0.3878, 0.6849], ["O", 0.5231, 0.4906, 0.9634], ["O", 0.6123, 0.1867, 0.9049], ["O", 0.1774, 0.6815, 0.6793], ["Ge", 0.5767, 0.6541, 0.8073], ["Ga", 0.0112, 0.687, 0.6639], ["O", 0.3312, 0.9931, 0.6889], ["O", 0.5112, 0.0122, 0.9639], ["O", 0.8011, 0.4859, 0.9208]]}, "structure_after_r2scan": {"lattice_angstrom": [[9.228, 5.328, 0.0], [-9.228, 5.328, 0.0], [0.0, 0.0, 45.496]], "sites_fractional": [["Si", 0.0026, 0.5007, 0.6016], ["Si", 0.1685, 0.8357, 0.6027], ["Si", 0.9997, 0.0047, 0.6046], ["Si", 0.1652, 0.3336, 0.6011], ["Si", 0.3354, 0.6655, 0.6005], ["Si", 0.3335, 0.175, 0.6036], ["Si", 0.5025, 0.5024, 0.6008], ["Si", 0.6635, 0.8321, 0.6023], ["Si", 0.4933, 0.9949, 0.6034], ["Si", 0.6668, 0.3337, 0.6018], ["Si", 0.8348, 0.665, 0.6021], ["Si", 0.8309, 0.1684, 0.6039], ["C", 0.1687, 0.6687, 0.5884], ["C", 0.332, 0.0046, 0.5897], ["C", 0.1658, 0.1673, 0.5887], ["C", 0.3342, 0.499, 0.5877], ["C", 0.4989, 0.8333, 0.5878], ["C", 0.5016, 0.3357, 0.5885], ["C", 0.6694, 0.668, 0.5884], ["C", 0.8317, 0.0007, 0.5899], ["C", 0.6624, 0.1642, 0.5898], ["C", 0.8348, 0.4996, 0.5882], ["C", 0.0003, 0.8355, 0.5903], ["C", 0.9988, 0.3335, 0.5881], ["Si", 0.1671, 0.6671, 0.5469], ["Si", 0.3329, 0.0012, 0.5476], ["Si", 0.1662, 0.1662, 0.5473], ["Si", 0.3334, 0.4995, 0.5465], ["Si", 0.4999, 0.8337, 0.5468], ["Si", 0.5, 0.3334, 0.5469], ["Si", 0.6675, 0.6669, 0.5469], ["Si", 0.8331, 0.0003, 0.5478], ["Si", 0.6658, 0.1657, 0.5476], ["Si", 0.8337, 0.4997, 0.5469], ["Si", 0.0001, 0.8342, 0.5477], ["Si", 0.9994, 0.333, 0.547], ["C", 0.1667, 0.5, 0.5333], ["C", 0.3333, 0.8333, 0.5333], ["C", 0.1667, 1.0, 0.5333], ["C", 0.3333, 0.3333, 0.5333], ["C", 0.5, 0.6667, 0.5333], ["C", 0.5, 0.1667, 0.5333], ["C", 0.6667, 0.5, 0.5333], ["C", 0.8333, 0.8333, 0.5333], ["C", 0.6667, 1.0, 0.5333], ["C", 0.8333, 0.3333, 0.5333], ["C", 0.0, 0.6667, 0.5333], ["C", 0.0, 0.1667, 0.5333], ["Si", 0.1667, 0.5, 0.4917], ["Si", 0.3333, 0.8333, 0.4917], ["Si", 0.1667, 1.0, 0.4917], ["Si", 0.3333, 0.3333, 0.4917], ["Si", 0.5, 0.6667, 0.4917], ["Si", 0.5, 0.1667, 0.4917], ["Si", 0.6667, 0.5, 0.4917], ["Si", 0.8333, 0.8333, 0.4917], ["Si", 0.6667, 1.0, 0.4917], ["Si", 0.8333, 0.3333, 0.4917], ["Si", 0.0, 0.6667, 0.4917], ["Si", 0.0, 0.1667, 0.4917], ["C", 0.1667, 0.6667, 0.4778], ["C", 0.3333, 0.0, 0.4778], ["C", 0.1667, 0.1667, 0.4778], ["C", 0.3333, 0.5, 0.4778], ["C", 0.5, 0.8333, 0.4778], ["C", 0.5, 0.3333, 0.4778], ["C", 0.6667, 0.6667, 0.4778], ["C", 0.8333, 0.0, 0.4778], ["C", 0.6667, 0.1667, 0.4778], ["C", 0.8333, 0.5, 0.4778], ["C", 0.0, 0.8333, 0.4778], ["C", 0.0, 0.3333, 0.4778], ["Si", 0.1667, 0.6667, 0.4363], ["Si", 0.3333, 0.0, 0.4363], ["Si", 0.1667, 0.1667, 0.4363], ["Si", 0.3333, 0.5, 0.4363], ["Si", 0.5, 0.8333, 0.4363], ["Si", 0.5, 0.3333, 0.4363], ["Si", 0.6667, 0.6667, 0.4363], ["Si", 0.8333, 0.0, 0.4363], ["Si", 0.6667, 0.1667, 0.4363], ["Si", 0.8333, 0.5, 0.4363], ["Si", 0.0, 0.8333, 0.4363], ["Si", 0.0, 0.3333, 0.4363], ["C", 1.0, 0.5, 0.4226], ["C", 0.1667, 0.8333, 0.4226], ["C", 0.0, 0.0, 0.4226], ["C", 0.1667, 0.3333, 0.4226], ["C", 0.3333, 0.6667, 0.4226], ["C", 0.3333, 0.1667, 0.4226], ["C", 0.5, 0.5, 0.4226], ["C", 0.6667, 0.8333, 0.4226], ["C", 0.5, 1.0, 0.4226], ["C", 0.6667, 0.3333, 0.4226], ["C", 0.8333, 0.6667, 0.4226], ["C", 0.8333, 0.1667, 0.4226], ["Si", 1.0, 0.5, 0.381], ["Si", 0.1667, 0.8333, 0.381], ["Si", 0.0, 0.0, 0.381], ["Si", 0.1667, 0.3333, 0.381], ["Si", 0.3333, 0.6667, 0.381], ["Si", 0.3333, 0.1667, 0.381], ["Si", 0.5, 0.5, 0.381], ["Si", 0.6667, 0.8333, 0.381], ["Si", 0.5, 1.0, 0.381], ["Si", 0.6667, 0.3333, 0.381], ["Si", 0.8333, 0.6667, 0.381], ["Si", 0.8333, 0.1667, 0.381], ["C", 0.1667, 0.6667, 0.3671], ["C", 0.3333, 0.0, 0.3671], ["C", 0.1667, 0.1667, 0.3671], ["C", 0.3333, 0.5, 0.3671], ["C", 0.5, 0.8333, 0.3671], ["C", 0.5, 0.3333, 0.3671], ["C", 0.6667, 0.6667, 0.3671], ["C", 0.8333, 0.0, 0.3671], ["C", 0.6667, 0.1667, 0.3671], ["C", 0.8333, 0.5, 0.3671], ["C", 0.0, 0.8333, 0.3671], ["C", 0.0, 0.3333, 0.3671], ["H", 0.1667, 0.6667, 0.3436], ["H", 0.3333, 0.0, 0.3436], ["H", 0.1667, 0.1667, 0.3436], ["H", 0.3333, 0.5, 0.3436], ["H", 0.5, 0.8333, 0.3436], ["H", 0.5, 0.3333, 0.3436], ["H", 0.6667, 0.6667, 0.3436], ["H", 0.8333, 0.0, 0.3436], ["H", 0.6667, 0.1667, 0.3436], ["H", 0.8333, 0.5, 0.3436], ["H", 0.0, 0.8333, 0.3436], ["H", 0.0, 0.3333, 0.3436], ["Si", 0.9995, 0.4978, 0.0], ["Si", 0.1668, 0.8321, 0.9992], ["Si", 0.9943, 0.9966, 0.9994], ["Si", 0.1692, 0.329, 0.9982], ["Si", 0.3286, 0.6638, 0.0012], ["Si", 0.3311, 0.1637, 0.9999], ["Si", 0.5038, 0.4985, 0.9995], ["Si", 0.6603, 0.8322, 0.9998], ["Si", 0.5021, 0.0005, 0.0013], ["Si", 0.6674, 0.3342, 0.0013], ["Si", 0.8342, 0.6677, 0.0008], ["Si", 0.8368, 0.1684, 0.9995], ["C", 0.1637, 0.6651, 0.0141], ["C", 0.3347, 0.9997, 0.0135], ["C", 0.1648, 0.1627, 0.0134], ["C", 0.335, 0.498, 0.0125], ["C", 0.4964, 0.832, 0.0143], ["C", 0.4985, 0.3305, 0.0138], ["C", 0.6661, 0.668, 0.0135], ["C", 0.829, 0.9987, 0.0134], ["C", 0.6692, 0.1675, 0.0134], ["C", 0.8334, 0.5001, 0.0145], ["C", 0.0008, 0.8335, 0.0133], ["C", 0.0034, 0.332, 0.0133], ["Si", 0.1655, 0.6663, 0.0553], ["Si", 0.3334, 0.9998, 0.0552], ["Si", 0.1661, 0.1659, 0.0549], ["Si", 0.3336, 0.4991, 0.0548], ["Si", 0.4994, 0.8331, 0.0556], ["Si", 0.4994, 0.3328, 0.0553], ["Si", 0.6663, 0.6671, 0.0551], ["Si", 0.8325, 0.9999, 0.055], ["Si", 0.6675, 0.167, 0.0554], ["Si", 0.8336, 0.5002, 0.0555], ["Si", 0.0003, 0.8333, 0.055], ["Si", 0.001, 0.3328, 0.0549], ["C", 0.1667, 0.5, 0.0691], ["C", 0.3333, 0.8333, 0.0691], ["C", 0.1667, 1.0, 0.0691], ["C", 0.3333, 0.3333, 0.0691], ["C", 0.5, 0.6667, 0.0691], ["C", 0.5, 0.1667, 0.0691], ["C", 0.6667, 0.5, 0.0691], ["C", 0.8333, 0.8333, 0.0691], ["C", 0.6667, 1.0, 0.0691], ["C", 0.8333, 0.3333, 0.0691], ["C", 0.0, 0.6667, 0.0691], ["C", 0.0, 0.1667, 0.0691], ["Si", 0.1667, 0.5, 0.1107], ["Si", 0.3333, 0.8333, 0.1107], ["Si", 0.1667, 1.0, 0.1107], ["Si", 0.3333, 0.3333, 0.1107], ["Si", 0.5, 0.6667, 0.1107], ["Si", 0.5, 0.1667, 0.1107], ["Si", 0.6667, 0.5, 0.1107], ["Si", 0.8333, 0.8333, 0.1107], ["Si", 0.6667, 1.0, 0.1107], ["Si", 0.8333, 0.3333, 0.1107], ["Si", 0.0, 0.6667, 0.1107], ["Si", 0.0, 0.1667, 0.1107], ["C", 0.1667, 0.6667, 0.1245], ["C", 0.3333, 0.0, 0.1245], ["C", 0.1667, 0.1667, 0.1245], ["C", 0.3333, 0.5, 0.1245], ["C", 0.5, 0.8333, 0.1245], ["C", 0.5, 0.3333, 0.1245], ["C", 0.6667, 0.6667, 0.1245], ["C", 0.8333, 0.0, 0.1245], ["C", 0.6667, 0.1667, 0.1245], ["C", 0.8333, 0.5, 0.1245], ["C", 0.0, 0.8333, 0.1245], ["C", 0.0, 0.3333, 0.1245], ["Si", 0.1667, 0.6667, 0.166], ["Si", 0.3333, 0.0, 0.166], ["Si", 0.1667, 0.1667, 0.166], ["Si", 0.3333, 0.5, 0.166], ["Si", 0.5, 0.8333, 0.166], ["Si", 0.5, 0.3333, 0.166], ["Si", 0.6667, 0.6667, 0.166], ["Si", 0.8333, 0.0, 0.166], ["Si", 0.6667, 0.1667, 0.166], ["Si", 0.8333, 0.5, 0.166], ["Si", 0.0, 0.8333, 0.166], ["Si", 0.0, 0.3333, 0.166], ["C", 1.0, 0.5, 0.1797], ["C", 0.1667, 0.8333, 0.1797], ["C", 0.0, 0.0, 0.1797], ["C", 0.1667, 0.3333, 0.1797], ["C", 0.3333, 0.6667, 0.1797], ["C", 0.3333, 0.1667, 0.1797], ["C", 0.5, 0.5, 0.1797], ["C", 0.6667, 0.8333, 0.1797], ["C", 0.5, 1.0, 0.1797], ["C", 0.6667, 0.3333, 0.1797], ["C", 0.8333, 0.6667, 0.1797], ["C", 0.8333, 0.1667, 0.1797], ["Si", 1.0, 0.5, 0.2214], ["Si", 0.1667, 0.8333, 0.2214], ["Si", 0.0, 0.0, 0.2214], ["Si", 0.1667, 0.3333, 0.2214], ["Si", 0.3333, 0.6667, 0.2214], ["Si", 0.3333, 0.1667, 0.2214], ["Si", 0.5, 0.5, 0.2214], ["Si", 0.6667, 0.8333, 0.2214], ["Si", 0.5, 1.0, 0.2214], ["Si", 0.6667, 0.3333, 0.2214], ["Si", 0.8333, 0.6667, 0.2214], ["Si", 0.8333, 0.1667, 0.2214], ["C", 0.1667, 0.6667, 0.2352], ["C", 0.3333, 0.0, 0.2352], ["C", 0.1667, 0.1667, 0.2352], ["C", 0.3333, 0.5, 0.2352], ["C", 0.5, 0.8333, 0.2352], ["C", 0.5, 0.3333, 0.2352], ["C", 0.6667, 0.6667, 0.2352], ["C", 0.8333, 0.0, 0.2352], ["C", 0.6667, 0.1667, 0.2352], ["C", 0.8333, 0.5, 0.2352], ["C", 0.0, 0.8333, 0.2352], ["C", 0.0, 0.3333, 0.2352], ["H", 0.1667, 0.6667, 0.2588], ["H", 0.3333, 0.0, 0.2588], ["H", 0.1667, 0.1667, 0.2588], ["H", 0.3333, 0.5, 0.2588], ["H", 0.5, 0.8333, 0.2588], ["H", 0.5, 0.3333, 0.2588], ["H", 0.6667, 0.6667, 0.2588], ["H", 0.8333, 0.0, 0.2588], ["H", 0.6667, 0.1667, 0.2588], ["H", 0.8333, 0.5, 0.2588], ["H", 0.0, 0.8333, 0.2588], ["H", 0.0, 0.3333, 0.2588], ["Ge", 0.4289, 0.7742, 0.7223], ["N", 0.1892, 0.3398, 0.7563], ["O", 0.318, 0.064, 0.9092], ["O", 0.5323, 0.4726, 0.8243], ["Ge", 0.3845, 0.3413, 0.6663], ["O", 0.9634, 0.5287, 0.8633], ["O", 0.5848, 0.232, 0.81], ["O", 0.8384, 0.1757, 0.9623], ["O", 0.9739, 0.9885, 0.9643], ["O", 0.9007, 0.2996, 0.9068], ["Ge", 0.4717, 0.5182, 0.8982], ["Ga", 0.1705, 0.4986, 0.6608], ["N", 0.4025, 0.3254, 0.9021], ["N", 0.0781, 0.0712, 0.8516], ["Ge", 0.6503, 0.4041, 0.8259], ["O", 0.8181, 0.8403, 0.7337], ["Ga", 0.2985, 0.0893, 0.7144], ["O", 0.1633, 0.3387, 0.6373], ["Ga", 0.7898, 0.5722, 0.7723], ["O", 0.6434, 0.3747, 0.8651], ["O", 0.1711, 0.8277, 0.6392], ["O", 0.3634, 0.5976, 0.7361], ["O", 0.4897, 0.6392, 0.8712], ["Ga", 0.111, 0.6698, 0.7508], ["O", 0.427, 0.1386, 0.745], ["Ga", 0.8474, 0.3511, 0.9428], ["O", 0.6718, 0.3442, 0.6381], ["O", 0.7352, 0.4349, 0.7442], ["N", 0.9969, 0.006, 0.7852], ["O", 0.678, 0.3458, 0.9645], ["Ge", 0.837, 0.8338, 0.6949], ["O", 0.2644, 0.2325, 0.6961], ["Ga", 0.3575, 0.8843, 0.8777], ["O", 0.5775, 0.9401, 0.7395], ["Ge", 0.9817, 0.8984, 0.7529], ["Ge", 0.8422, 0.4119, 0.7194], ["O", 0.1762, 0.316, 0.9624], ["O", 0.9631, 0.7801, 0.6892], ["O", 0.0227, 0.5027, 0.7303], ["Ga", 0.3168, 0.7334, 0.8117], ["O", 0.1736, 0.6088, 0.7833], ["O", 0.6433, 0.8128, 0.6377], ["O", 0.6912, 0.8024, 0.8273], ["Ga", 0.7266, 0.1186, 0.8861], ["O", 0.4015, 0.0791, 0.858], ["O", 0.3401, 0.6526, 0.6371], ["Ge", 0.0434, 0.7235, 0.8543], ["O", 0.6717, 0.6463, 0.7756], ["O", 0.0652, 0.3306, 0.6879], ["O", 0.8141, 0.5126, 0.8089], ["Ga", 0.2099, 0.3582, 0.7146], ["O", 0.1788, 0.8407, 0.9636], ["Ga", 0.9808, 0.1613, 0.6605], ["O", 0.3237, 0.6695, 0.966], ["O", 0.0502, 0.2702, 0.8099], ["Ge", 0.0361, 0.4429, 0.8855], ["O", 0.8268, 0.6637, 0.9649], ["Ge", 0.0188, 0.2049, 0.8465], ["Ge", 0.4809, 0.2166, 0.8895], ["Ga", 0.7696, 0.0677, 0.7221], ["O", 0.3429, 0.5207, 0.9214], ["O", 0.655, 0.5928, 0.9116], ["O", 0.0141, 0.5084, 0.6382], ["O", 0.0759, 0.8198, 0.8204], ["Ge", 0.5809, 0.9183, 0.9376], ["O", 0.2483, 0.743, 0.8479], ["Ga", 0.3312, 0.9802, 0.9439], ["O", 0.842, 0.4798, 0.6826], ["O", 0.5116, 0.5106, 0.6379], ["N", 0.7361, 0.9857, 0.9131], ["O", 0.1297, 0.586, 0.9099], ["Ga", 0.9101, 0.0644, 0.9366], ["O", 0.2994, 0.8135, 0.7403], ["Ga", 0.4469, 0.9945, 0.7573], ["O", 0.0029, 0.0214, 0.6403], ["Ge", 0.281, 0.521, 0.7717], ["O", 0.8736, 0.7086, 0.8647], ["O", 0.9951, 0.4886, 0.9647], ["O", 0.2768, 0.1031, 0.8051], ["Ge", 0.0938, 0.9939, 0.8172], ["O", 0.3291, 0.153, 0.963], ["Ga", 0.2631, 0.2512, 0.9359], ["O", 0.3525, 0.495, 0.6794], ["Ga", 0.7811, 0.5454, 0.8855], ["O", 0.4707, 0.9713, 0.6387], ["O", 0.5523, 0.9485, 0.864], ["Ga", 0.7791, 0.2896, 0.662], ["N", 0.4711, 0.8054, 0.6845], ["O", 0.4138, 0.9378, 0.7984], ["O", 0.6383, 0.8329, 0.9637], ["Ga", 0.6191, 0.8234, 0.8611], ["N", 0.4082, 0.6294, 0.8001], ["Ge", 0.2905, 0.6483, 0.929], ["O", 0.9799, 0.7299, 0.7608], ["O", 0.852, 0.0116, 0.691], ["Ga", 0.6904, 0.5183, 0.6639], ["Ga", 0.1373, 0.0226, 0.8874], ["O", 0.1261, 0.3696, 0.8665], ["O", 0.0868, 0.1206, 0.9147], ["Ge", 0.3379, 0.8573, 0.6658], ["Ge", 0.689, 0.5173, 0.946], ["O", 0.84, 0.6499, 0.6386], ["O", 0.7639, 0.2306, 0.7042], ["N", 0.3978, 0.84, 0.9179], ["N", 0.8351, 0.1799, 0.6414], ["O", 0.8805, 0.1597, 0.7535], ["Ge", 0.5102, 0.6833, 0.6622], ["O", 0.1494, 0.8524, 0.8821], ["O", 0.116, 0.0085, 0.7294], ["O", 0.6662, 0.6819, 0.683], ["O", 0.8373, 0.144, 0.8537], ["O", 0.3387, 0.2042, 0.6393], ["Ge", 0.0287, 0.1899, 0.775], ["Ge", 0.4179, 0.0864, 0.8187], ["O", 0.5424, 0.3798, 0.6849], ["O", 0.5233, 0.4878, 0.9634], ["O", 0.6037, 0.1716, 0.9049], ["O", 0.1795, 0.673, 0.6796], ["Ge", 0.5814, 0.6427, 0.8074], ["Ga", 0.0141, 0.6766, 0.663], ["O", 0.3401, 0.9837, 0.6897], ["O", 0.5077, 0.0069, 0.9636], ["O", 0.8, 0.4781, 0.9209]]}, "definitions": "The barrier for holes is the channel's valence edge less the insulator's, and that for electrons is the insulator's conduction edge less the channel's. By our own rule, the glass's valence edge passes over one filled level for every 20 anions, which in oxides usually puts it 0.2 to 0.7 eV under the highest, and with nitrogen can put it further. Its conduction edge passes over up to as many empty levels that are spread over fewer than ten atoms.", "notes_on_the_results": {"known_limit": "Against 12 measured cases on GaN and SiC, ten of this method's conduction edges were within about 0.8 eV, as often high as low. MgO's was about 3 eV too low, and that of an oxide of Al and Ti 1.5 eV too high. So a change in the barrier for electrons between insulators was no better than predicting none. "}, "run_times": ["r²SCAN and HSE06 on the channel's crystal (8 atoms): 8 s on 16 vCPUs (Intel Xeon).", "melt, quench and vibrations of the glass with PET-MAD, 6 runs (117 atoms): 1,190 to 2,198 s each on 4 vCPUs (AMD EPYC, Intel Xeon).", "r²SCAN relaxation of the glass in the DFT code, 6 runs (117 atoms): 355 to 1,028 s each on 16 vCPUs (Intel Xeon).", "levels of the glass in the DFT code, once with HSE06 and twice with dielectric-dependent PBE0, 6 runs (117 atoms): 495 to 1,225 s each on 16 vCPUs (Intel Xeon).", "melt and quench of the insulator on the channel with PET-MAD, 10 runs (291 atoms): 670 to 5,398 s each on 16 vCPUs (AMD EPYC, Intel Xeon).", "r²SCAN relaxation of the stack in the DFT code, 10 runs (387 atoms): 245 to 1,407 s each on 16 vCPUs (Intel Xeon)."]}